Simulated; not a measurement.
{"formula": "SnS2", "space_group": "P6_3mc", "property": "point defect", "of": {"defect": "Cl on S's site", "site": ["S", "2a", 0, 0, 0.1227]}, "method": {"name": "r²SCAN+rVV10 supercell at one k-point, searched from several starting structures in PBEsol, corrected for its size, and set against HSE06's band edges", "program": "VASP 6.6.1, with our DFT code for the band edges and the permittivity, and pydefect 0.10.1 for the correction", "known_error": "Twenty donors' levels were 0.15 eV from measured ones on average, but the seven deeper than 0.1 eV were 0.4 off and the worst 1.4; formation energies were 0.5 eV off for Schottky and Frenkel pairs, nearly all in halides, and a like calculation of neutral oxygen vacancies was 0.8 eV off."}, "notes": ["Only the nearest neighbours are listed, so longer bonds may be left out.", "The remaining notes are on the crystal's structure and ground state.", "The gap in r²SCAN+rVV10 is typically 20 to 30% too narrow, by our tests."], "caution": "Some of these results are doubtful; see the notes after them.", "values": {"host_band_gap_eV": 2.15, "stable_charges": [1, 0], "further_charges_may_be_stable": true, "transition_levels": [{"charges": "+1/0", "above_valence_band_eV": null, "below_conduction_band_eV": null}], "formation_energy_with_fermi_level_at_valence_band_top_eV": {"+1": -1.15, "0": null}, "formation_energy_with_fermi_level_in_mid_gap_eV": -0.07, "growth_for_these_energies": {"favours_the_defect": "most", "chemical_potentials_from_elements_at_0_K_eV": {"Cl": -1.56, "S": -0.52}, "in_equilibrium_with": ["solid SnCl₂ from the Materials Project"]}}, "structure": {"cell": {"a": 3.661, "c": 11.943}, "sites": [["Sn", "2b", "1/3", "2/3", 0], ["S", "2a", 0, 0, 0.1227], ["S", "2b", "1/3", "2/3", 0.3774]], "relaxed_in": "r²SCAN+rVV10", "starting_structure": "a calculated one from the Materials Project"}, "ground_state": {"method": "r²SCAN+rVV10", "program": "our DFT code", "energy_above_hull_meV_per_atom": 0, "magnetic_order": "none"}, "notes_on_the_results": {"notes": ["Charges from +1 to −1 were calculated, in a supercell of 54 atoms whose images lie 11.0 Å apart. There, at one mean-value k-point, away from Γ, VASP relaxed ten defect structures with PBEsol, and then, with r²SCAN+rVV10, the best at each charge that the defect held. A relaxation stops, often at its first step in the second functional, once it is predicted to gain under 4 meV more in the first or 8 meV in the second, and that gain is counted. One that runs out of steps may have up to 50 meV left. The size correction (after Kumagai and Oba) uses a static permittivity of 5.5 to 16.8 by axis. Of two sites it is on the one that is lowest at a charge of +1, by 0.00 eV in PBEsol. Its other charges were started only there, and on another site its levels may differ.", "Aligned by the mean electrostatic potential, HSE06's valence-band top lies 0.39 eV below r²SCAN+rVV10's, and its conduction-band bottom 0.19 eV above r²SCAN+rVV10's, whose gap is 1.57 eV with the supercell's settings. These values leave out spin–orbit coupling, which hardly changes the ground state's gap. Unless it is said below, a deep level stays put while those edges move, so its depth changes by that edge's shift.", "The level (+1/0) isn't settled: at a charge of 0, the search for a trapped electron found only one that has at most a quarter of its orbital on any one atom, and whose depth this method can't give. It isn't known whether the defect can turn negative.", "At a charge of +1, it has 3 Sn at 2.73 to 2.77 Å, where S had 3 Sn at 2.57 Å.", "At a charge of −1 the extra electrons spread widely from each of the search's usual starting structures that settled in PBEsol, whose conduction band lies too low. So four distorted starting structures were relaxed again at a k-point where that band lies 0.36 eV higher. The lowest structure that kept those electrons localised was relaxed in r²SCAN+rVV10 at the usual k-point, and kept them there too.", "These further numbers aren't settled. A state at a charge of 0 isn't counted, since a carrier might trap itself more deeply. If it is counted, then by r²SCAN+rVV10's own states, at +1, 0 and −1, (+1/0) lies 0.05 eV inside the conduction band. A carrier in a wide orbital is counted from its band edge there, and moves with it from r²SCAN to HSE06. The energy of an electron in a wide orbital depends on the cell. At its one k-point, the perfect crystal's lowest empty level lies 0.33 eV above the conduction-band bottom. At a charge of 0 the search for a trapped electron found one that is bound by 0.29 eV, but only 24% of it lies on its leading atom. The distortion that traps the electron costs 0.29 eV, so that its light would peak at 1.57 eV.", "These numbers aren't settled, and are only for information. With the Fermi level at the valence-band top, the formation energy came out at 0.96 eV or less at a charge of 0 and 3.17 eV at −1. A bound isn't a run's energy, but that of the next charge with a weakly bound carrier added.", "Cl₂ is taken as no richer than at 1000 K and 1 bar, and all else is at 0 K. With the Fermi level less than 1.15 eV above the valence-band top its energy is below zero, so it would form until it had pushed the Fermi level back."]}, "run_times": {"this_property": ["Our DFT code, r²SCAN single point, 2 runs (6 atoms): 9 s (98 k-points) and 13 s (400 k-points) on 4 vCPUs (Intel Xeon).", "Our DFT code, r²SCAN single point with band energies, 4 runs (6 atoms): from 7 s (192 k-points, bands at 4 k-points) to 19 s (98 k-points, bands at 64 k-points) on 4 vCPUs, summing to 45 s.", "Our DFT code, HSE06 single point with band energies (6 atoms, 98 k-points, bands at 4 k-points): 38 s on 16 vCPUs (AMD EPYC).", "Our DFT code, r²SCAN DFPT Γ-point phonons, permittivity and Born charges with their ground state (6 atoms, 192 k-points, further k-points of its own for the field's response): 18 s on 16 vCPUs (AMD EPYC).", "pydefect, finite-size charge corrections, 14 runs: 2 to 4 s each on 4 vCPUs (AMD EPYC), summing to 37 s.", "Its runs, timed or not, include those on the perfect crystal, and any on an element, but not those behind its hull of competing phases."]}}